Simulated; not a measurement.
{"formula": "Bi3In4S10", "space_group": "P-1", "property": "point defect", "of": {"defect": "S vacancy", "site": ["S", "2i", 0.3686, 0.5193, 0.8976]}, "method": {"name": "r²SCAN supercell at one k-point, searched from several starting structures in PBEsol, corrected for its size, and set against HSE06's band edges", "program": "VASP 6.6.1, with our DFT code for the band edges and the permittivity, and pydefect 0.10.1 for the correction", "known_error": "Seven anion vacancies' levels were 0.6 eV from measured ones on average; formation energies were 0.5 eV off for Schottky and Frenkel pairs, nearly all in halides, and a like calculation of neutral oxygen vacancies was 0.8 eV off."}, "notes": ["Charges from +4 to −2 were calculated, in a supercell of 136 atoms whose images lie 14.0 Å apart. There, at one mean-value k-point, away from Γ, VASP relaxed 24 defect structures with PBEsol, and then, with r²SCAN, the best at each charge that the defect held. A relaxation stops, often at its first step in the second functional, once it is predicted to gain under 4 meV more in the first or 8 meV in the second, and that gain is counted. One that runs out of steps may have up to 50 meV left. The size correction (after Kumagai and Oba) uses a static permittivity of 32 to 62 by axis. Of three sites it is on the one that is lowest at a charge of 0, by 0.44 and 0.74 eV in PBEsol. Its other charges were started only there, and on another site its levels may differ. Of the 40 sites that S has, only three were calculated.", "Only the nearest neighbours are listed, so longer bonds may be left out.", "The remaining notes are on the crystal's structure and ground state.", "Without spin–orbit coupling, the gap in r²SCAN of a compound of Pb, Bi or Po can be far wider than the real one, as it is in PbTe and Bi₂Te₃.", "With spin–orbit coupling a gap in r²SCAN is usually too narrow, so it needn't be nearer the real one than the gap without."], "caution": "Some of these results are doubtful; see the notes after them.", "values": {"host_band_gap_eV": 1.58, "stable_charges": [4, 0, -2], "further_charges_may_be_stable": true, "transition_levels": [{"charges": "+4/0", "above_valence_band_eV": 0.7, "below_conduction_band_eV": 0.88}, {"charges": "0/-2", "above_valence_band_eV": 1.01, "below_conduction_band_eV": 0.57}], "formation_energy_with_fermi_level_at_valence_band_top_eV": {"+4": -1.89, "+3": -1.07, "+2": -0.47, "+1": 0.47, "0": 0.9, "-1": 2.04, "-2": 2.92}, "formation_energy_with_fermi_level_in_mid_gap_eV": 0.9, "growth_for_these_energies": {"favours_the_defect": "most", "chemical_potentials_from_elements_at_0_K_eV": {"S": -0.73}, "in_equilibrium_with": ["the phases into which the crystal would decompose, in its place", "elemental Bi", "solid In₂S₃ from the Materials Project", "solid BiInS₃ (structure by analogy)"]}, "capture_of_a_carrier": {"charge_before": 3, "captures": "hole", "zero_phonon_line_eV": 0.82, "relaxation_energy_eV": 0.88, "mean_phonon_energy_meV": 12, "huang_rhys_factor": 73.0, "classical_barrier_to_nonradiative_capture_eV": 0.0, "emission_peak_if_radiative_eV": null, "emission_width_at_300_K_eV": null}}, "structure": {"cell": {"a": 7.705, "b": 11.677, "c": 17.923, "alpha": 82.18, "beta": 89.96, "gamma": 89.96}, "sites": [["Bi", "2i", 0.0764, 0.247, 0.1163], ["Bi", "2i", 0.1242, 0.4443, 0.8117], ["Bi", "2i", 0.1271, 0.3099, 0.3659], ["Bi", "2i", 0.3276, 0.751, 0.8837], ["Bi", "2i", 0.3748, 0.5397, 0.1894], ["Bi", "2i", 0.3763, 0.6893, 0.6342], ["In", "2i", 0.1254, 0.0892, 0.7618], ["In", "2i", 0.125, 0.4026, 0.5798], ["In", "2i", 0.1248, 0.957, 0.4153], ["In", "2i", 0.1286, 0.8754, 0.0598], ["In", "2i", 0.3745, 0.0435, 0.5842], ["In", "2i", 0.375, 0.5993, 0.4199], ["In", "2i", 0.3759, 0.9161, 0.2372], ["In", "2i", 0.3786, 0.1277, 0.9457], ["S", "2i", 0.1198, 0.2622, 0.9715], ["S", "2i", 0.1198, 0.4789, 0.1022], ["S", "2i", 0.1225, 0.0453, 0.2725], ["S", "2i", 0.1244, 0.6678, 0.7405], ["S", "2i", 0.1252, 0.1859, 0.6188], ["S", "2i", 0.125, 0.6173, 0.5235], ["S", "2i", 0.1253, 0.8974, 0.5603], ["S", "2i", 0.1249, 0.9797, 0.9133], ["S", "2i", 0.1261, 0.7807, 0.1971], ["S", "2i", 0.1268, 0.543, 0.3305], ["S", "2i", 0.3686, 0.5193, 0.8976], ["S", "2i", 0.3702, 0.7327, 0.0278], ["S", "2i", 0.3723, 0.9556, 0.7275], ["S", "2i", 0.3753, 0.1028, 0.4391], ["S", "2i", 0.3747, 0.2196, 0.8069], ["S", "2i", 0.3753, 0.3836, 0.4767], ["S", "2i", 0.3765, 0.0178, 0.0863], ["S", "2i", 0.3756, 0.3215, 0.257], ["S", "2i", 0.3763, 0.4563, 0.67], ["S", "2i", 0.3756, 0.8163, 0.3804]], "relaxed_in": "r²SCAN", "starting_structure": "a calculated one from the Materials Project"}, "ground_state": {"method": "r²SCAN", "program": "our DFT code", "energy_above_hull_meV_per_atom": 9, "magnetic_order": "none"}, "notes_on_the_results": {"notes": ["Aligned by the mean electrostatic potential, HSE06's valence-band top lies 0.24 eV below r²SCAN's, and its conduction-band bottom 0.06 eV above r²SCAN's, whose gap is 1.27 eV with the supercell's settings. These values leave out spin–orbit coupling, which narrows the ground state's gap by 0.28 eV. Unless it is said below, a deep level stays put while those edges move, so its depth changes by that edge's shift.", "The level (+4/0) takes more than one electron at once (negative U), and there the charge +3 lies 0.12 eV higher, +2 lies 0.02 eV higher and +1 lies 0.27 eV higher. The level (0/−2) takes more than one electron at once (negative U), and there the charge −1 lies 0.12 eV higher.", "At a charge of 0, its 3 nearest Bi (at first 2.66 to 2.70 Å away) move by up to 0.5 Å outwards and 0.2 Å inwards. At a charge of −2, one Bi atom nearby moves 1.0 Å towards the site, and then has 3 S at 2.79 to 3.03 Å and 2 Bi at 3.11 to 3.17 Å, while one other Bi atom moves 0.5 Å towards the site. At a charge of +4, its 3 nearest Bi (at first 2.66 to 2.70 Å away) move by 0.4 to 0.7 Å outwards, and 5 atoms have between them formed 3 Bi–S bonds of 2.61 to 2.93 Å.", "At a charge of +2 it or the atoms near it can rearrange, but the best such structure that was found misses being stable by 0.02 eV where it comes nearest: its 3 nearest Bi (at first 2.66 to 2.70 Å away) move about 0.5 Å outwards.", "These energies put the crystal 9 meV per atom above its competing phases of other formulas, which is within the functional's error, so it is taken as level with them, which narrows the chemical potentials' range or fixes them.", "At a charge of +3 the defect can capture a hole from the valence-band top, which frees 0.82 eV. The atoms then move, by 10.5 amu^½ Å in mass-weighted distance, and give 0.88 eV to phonons, which is more than that, so it gives off no light. Of that relaxation, 0.14 eV is the correction for the cell's size, mostly for the ions' polarisation beyond it. The motion and its forces are only those within the cell. By the forces that set off that motion, the phonons' mean energy is 12 meV, and so the Huang–Rhys factor is 73. The two states' parabolas cross 0.00 eV up, which is the classical barrier to capture without light. Any error in HSE06's gap passes into these energies. This capture is at the level (+4/+3), 0.82 eV above the valence-band top and 0.76 eV below the conduction-band bottom. That isn't among the levels above, since the state at a charge of +3 misses being stable by 0.12 eV where it comes nearest. In that state, with one unpaired electron and 71% of the atoms' spin on one Bi, its 3 nearest Bi (at first 2.66 to 2.70 Å away) move by up to 0.7 Å outwards and 0.2 Å inwards, and 5 atoms have between them formed 3 Bi–S bonds of 2.61 to 2.93 Å. Stiff modes rule the phonons' mean energy, so the Huang–Rhys factor is a lower bound. In our tests in GaN, this method's emission peaks were 0.15 to 0.9 eV too low.", "A separate search, for the crystal's doping limits, found this defect lower, with a formation energy at the valence-band top of −0.70 eV at a charge of +2, though perhaps on another site. So a stable charge or a level may be missing or wrong here.", "With the Fermi level less than 0.47 eV above the valence-band top, or less than 0.12 eV below the conduction-band bottom, its energy is below zero, so it would form until it had pushed the Fermi level back.", "The remaining notes are on the crystal's structure and ground state.", "The crystal's relaxation began in space group P1 with 68 atoms in the primitive cell, and ended within 0.03 Å of the higher symmetry of space group P-1.", "The ground state's band edges weren't searched for again with spin–orbit coupling, so its gap with that may be too wide."]}, "run_times": {"this_property": ["Our DFT code, r²SCAN single point, 2 runs (68 atoms): 26 s (8 k-points) and 80 s (30 k-points) on 16 vCPUs (Intel Xeon).", "Our DFT code, HSE06 single point with band energies (68 atoms, 4 k-points, bands at 3 k-points): 3.8 h on 32 vCPUs (Intel Xeon).", "Our DFT code, r²SCAN single point with band energies (68 atoms, 18 k-points, bands at 4 k-points): 94 s on 16 vCPUs (Intel Xeon).", "Our DFT code, r²SCAN DFPT Γ-point phonons, permittivity and Born charges with their ground state (68 atoms, 12 k-points, further k-points of its own for the field's response): 79 min on 16 vCPUs (Intel Xeon).", "pydefect, finite-size charge corrections, 26 runs: 2 to 3 s each on 4 vCPUs (AMD EPYC), summing to 63 s.", "Its runs, timed or not, include those on the perfect crystal, and any on an element, but not those behind its hull of competing phases."]}}